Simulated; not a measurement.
{"formula": "Zr3Cr8Al", "space_group": "P1", "property": "orbital make-up of the electronic states", "method": {"name": "r²SCAN, with Löwdin's projections of the states", "program": "our DFT code", "known_error": "In our tests on 61 crystals, our DFT code and VASP agreed within 0.05 eV on a centre and 1 point on a share nine times in ten, but another choice of orbitals often changes a share by 10 to 60% of itself, and typically moves a centre by 0.1 eV, or by 0.3 for an early metal's d and 0.7 for a metal's p."}, "notes": ["Our DFT code projects the states on free atoms' orbitals, made orthogonal by Löwdin's method, and our own script averages over energy, so counts and shares are approximate.", "A shell's centre is the mean energy of the middle 80% of its filled states, over all its element's atoms, and its marks are the means around their 10% and 90% points. Its count includes its share of the bonds, so a formally empty shell has one too.", "Energies are from the Fermi level, and states are counted down to −17 eV. A shell may have gaps between its marks, so its centre is a mean and needn't be a level. Weight in a distant band can pull a mark far out, and the centre too.", "Densities of states are of both spins, and are converged to about 5%, except beside narrow peaks and in dips. Those at the Fermi level are averaged over about 0.1 eV, so beside a steep edge they take in its tail.", "The rest of the states lies in shells that aren't named, such as most elements' outer s, or in no orbital, as between the atoms. Most metals' empty p shells aren't projected on, so their neighbours' counts and shares take in part of that weight.", "The remaining notes are on the crystal's structure and ground state.", "r²SCAN puts the magnetic metals Cr, Fe and Co too low in energy beside many of their compounds, so one that has been made can seem unstable, most of all where that element is among its competing phases.", "r²SCAN can give a metal moments that are too large, or that the real one lacks, and can choose the wrong order.", "r²SCAN's large moments on Cr made several metals' volumes over 5% too large in our tests."], "caution": "The crystal's structure or ground state is in some doubt; see the notes after the results.", "values": {"filled_shells": {"Zr 4d": {"electrons_per_atom": 3.1, "centre_eV": -1.78, "lower_mark_eV": -3.7, "upper_mark_eV": -0.3}, "Cr 3d": {"electrons_per_atom": 5.0, "centre_eV": -2.01, "lower_mark_eV": -3.3, "upper_mark_eV": -0.6}, "Al 3p": {"electrons_per_atom": 2.6, "centre_eV": -2.81, "lower_mark_eV": -4.9, "upper_mark_eV": -0.7}}, "states_at_the_fermi_level_per_eV_per_atom": 0.71, "mean_states_per_eV_per_atom_in_ranges_from_the_fermi_level": {"−1.5 to 0 eV": 1.05, "−0.3 to 0 eV": 0.71, "0 to 0.3 eV": 0.77, "0 to 1.5 eV": 0.91}, "shares_at_the_fermi_level_percent": {"Cr 3d": 53, "Zr 4d": 27, "Al 3p": 3, "the rest": 17}, "states_at_the_fermi_level_per_eV_per_atom_of_its_element": {"Zr 4d": 0.77, "Cr 3d": 0.56, "Al 3p": 0.27}}, "structure": {"cell": {"a": 5.192, "b": 5.242, "c": 8.29, "alpha": 90.41, "beta": 90.01, "gamma": 119.52}, "sites": [["Zr", "1a", 0, 0, 0], ["Zr", "1a", 0.0063, 0.0075, 0.6221], ["Zr", "1a", 0.6757, 0.3316, 0.4868], ["Cr", "1a", 0.1611, 0.8401, 0.2996], ["Cr", "1a", 0.1798, 0.3213, 0.3075], ["Cr", "1a", 0.3311, 0.6646, 0.55], ["Cr", "1a", 0.3325, 0.6495, 0.0681], ["Cr", "1a", 0.5114, 0.0162, 0.8122], ["Cr", "1a", 0.527, 0.5291, 0.8114], ["Cr", "1a", 0.6819, 0.8195, 0.3085], ["Cr", "1a", 0.9926, 0.5059, 0.8134], ["Al", "1a", 0.6718, 0.3412, 0.118]], "relaxed_in": "r²SCAN", "starting_structure": "a guess, made by putting other elements into another crystal's structure, and relaxing or resizing it with learned potentials"}, "ground_state": {"method": "r²SCAN", "program": "our DFT code", "energy_above_hull_meV_per_atom": 222, "magnetic_order": "antiferromagnetic"}, "notes_on_the_results": {"notes": ["Within 1.5 eV of the Fermi level the density of states, per eV and atom and averaged over about 0.1 eV, is highest (1.33) at the lower end of that range. Within 1.5 eV of the Fermi level it is lowest (0.69) at −0.05 eV.", "The remaining notes are on the crystal's structure and ground state.", "The crystal's relaxation began in space group P3m1 with 12 atoms in the primitive cell, and didn't keep that symmetry.", "A non-collinear magnetic order, of which none was calculated, is likely to be lower."]}, "run_times": {"this_property": ["Our DFT code, r²SCAN single point with density of states (24 atoms, 140 k-points, 832-point k-mesh for the density of states, spin-polarised): 18 min on 16 vCPUs (Intel Xeon)."]}}